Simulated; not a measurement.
{"formula": "LaYB12", "space_group": "P4/mmm", "property": "plasma frequency and Fermi velocity", "method": {"name": "r²SCAN", "program": "The DFT code and BoltzTraP2 26.3.1", "known_error": "In our tests on 28 metals, its plasma frequencies missed the measured ones by 13% in the median and were mostly too high, most of all in the magnets Fe and FeSn, at 1.7 and 2.6 times the measured."}, "notes": ["BoltzTraP2 interpolated the bands from 6095 irreducible k-points. The sums over the Fermi surface are at 300 K, without spin–orbit coupling. The plasma frequency is Drude's, unscreened. All electrons are taken to have one mean free path λ, which isn't calculated. Correlations that make electrons heavier are left out."], "structure": {"cell": {"a": 4.122, "c": 8.24}, "sites": [["La", "1a", 0, 0, 0], ["Y", "1b", 0, 0, 0.5], ["B", "2h", 0.5, 0.5, 0.101], ["B", "2h", 0.5, 0.5, 0.4015], ["B", "8t", 0.1995, 0.5, 0.2527]], "relaxed_in": "r²SCAN", "starting_structure": "a calculated one from the Alexandria database"}, "values": {"plasma_frequency_eV": 5.81, "rms_fermi_velocity_1e5_m_per_s": 10.6, "resistivity_times_mean_free_path_1e-16_ohm_m2": 15.6, "lowest_plasma_frequency_eV": 5.65, "highest_plasma_frequency_eV": 5.89, "resistivity_times_mean_free_path_along_best_axis_1e-16_ohm_m2": 15.2, "resistivity_times_mean_free_path_along_worst_axis_1e-16_ohm_m2": 16.6}, "ground_state": {"method": "r²SCAN", "program": "dft", "energy_above_hull_meV_per_atom": 8, "magnetic_order": "none"}, "notes_on_the_results": {"notes": ["The plasma frequency is 5.89 eV in the ab plane and 5.65 along c, with a root mean square of 5.81. On their own k-mesh, these sums have 0.12 states per eV and atom at the Fermi level.", "The resistivity times λ is 15.2 × 10⁻¹⁶ Ω m² in the ab plane and 16.6 along c, with a harmonic mean of 15.6."]}, "run_times": {"this_property": ["r²SCAN single point with band energies (14 atoms, 300 k-points, bands at 65 k-points): 14 s on 4 vCPUs (AMD EPYC).", "r²SCAN single point with band energies, 12 runs (14 atoms, 300 k-points): from 7 s (bands at 147 k-points) to 23 s (bands at 2,312 k-points) on 16 vCPUs (AMD EPYC), summing to 2.5 min.", "BoltzTraP2, band interpolation and Boltzmann transport, 5 runs (14 atoms, 4 bands): from 9 s (147 irreducible k-points) to 39 s (2,312 irreducible k-points) on 4 vCPUs (Intel Xeon), summing to 85 s.", "BoltzTraP2, band interpolation and Boltzmann transport (14 atoms, 4 bands, 6,095 irreducible k-points): 3.3 min on 32 vCPUs (AMD EPYC).", "Together these used 2.5 vCPU-hours."]}}